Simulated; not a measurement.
{"film": "amorphous In–Ga–Zn oxide (In:Ga:Zn = 3:1:2)", "defect": "an oxygen vacancy", "series": "Oxygen vacancies in amorphous In–Ga–Zn oxide (In:Ga:Zn = 3:1:2), from site to site", "method": "Plane-wave PAW DFT in our DFT code, at the one k-point (¼, ¼, ¼) and at the film's own fixed lattice. r²SCAN found the structures, with the middle of a smooth cutoff at 330 eV in the searches and then at 540 eV. HSE06, DD-PBE0 and HISS are single points at those structures, at 510 eV. DD-PBE0 has 1/ε∞ = 0.26 of exact exchange, by the film's calculated ε∞, and HISS is a double range-separated hybrid. An even number of electrons was relaxed without spin, and then tested for a lower magnetic state in r²SCAN, but in the hybrids only at saddles with a narrow gap. \"HSE06, relaxed\" is no single point, but has each structure converged again in HSE06. At each charge DFT relaxed starting structures about the site, and for a full shell that stayed there a learned potential proposed more. The lowest form at the site was taken, which needn't be the lowest in the cell. Where hops were searched, it then settled, step by step, into any lower minimum that it reaches with its electrons kept, either over less than 0.2 eV or, if that minimum is no hop away, by a way no higher than its lowest hop. Values are for the settled form unless they say otherwise. A vacancy lies at that O site of the perfect film which is left over when all O are matched to those by the least movement, so it can move while trapped electrons stay on some of the same metals. An ionised one often settles at another site, and its main level then includes that move. Annealing, which wasn't done, would let an ionised one find lower sites and the glass close up further about it, and so raise its levels. A formation energy has the Fermi level at the conduction edge, counts O from ½O₂ and H from ½H₂ at rest, and has Kumagai and Oba's correction for a charge's images. A level (q/q′) is the Fermi level at which those charges tie. Levels are counted from the same method's conduction edge in the perfect cell, with its atoms at rest, so a negative one is in the gap and a positive one in the band. That edge is at Γ, from a 2×2×2 mesh. Electrons that spread over more than a quarter of the atoms are the band's, and give no value. Atoms' shares and charges, lengths and harmonic wavenumbers are r²SCAN's. A free energy adds the ideal gas and three modes for each atom that comes or goes, and no other change in the film's vibrations or edges. To see whether the glass itself had relaxed, each full shell's form was undone, with any missing O put back in the best of up to 25 holes. A form one hop away wasn't, and may include such a gain. It's the end of one of the lowest few hops, and others may end lower. In, Ga and Zn count as bonded to O within 2.65, 2.35 and 2.5 Å, and to H within 2.45, 2.2 and 2.25. A bond to O is broken or made if it passes that by 0.15 Å on both sides. Coordinates are in Å from the O, the vacant site, the H or the middle of two H.", "film's_making": "The film is modelled by 7 cubic, periodic and stoichiometric cells of 168 atoms, with no surface and no hydrogen of their own. A learned potential cooled each from a melt, at 10 K/ps from 1,900 to 700 K, at no pressure. 1 more of this film's cells was dropped for beginning to crystallise. r²SCAN relaxed the cells to zero pressure, though a cube keeps a shear stress of about 1 GPa, and aged them: it put a vacancy (neutral, and +2) or a proton at each O, or a hydride beside each metal atom, relaxed, undid that and relaxed again, and kept any form that was over 0.04 eV lower with no O–O or metal–metal bond. A wider search can still find lower ones. A sputtered or ALD film isn't made so, and its structure may differ.", "known_errors": "At 34 sites r²SCAN's search was repeated with twice the effort and another seed. Of their 60 forms, 49 kept their energy within 0.05 eV. Seven came out lower, by up to 0.4 eV (about 30% of r²SCAN's gap), and four higher, by up to 0.75. Forms in five compositions were relaxed again in cells eight times as large, in r²SCAN at the lower cutoff and with no new search. Some bare vacancies then gave their electrons to the band, and fell by 0.4 to 1.5 eV (30% of r²SCAN's gap or more), so the small cell can hold forms that a film wouldn't. They were all three neutral ones whose filled level lay within 0.3 eV of the conduction edge, three of 13 from there to 0.7, and seven of nine at +1 within 0.6, but none of 13 deeper forms. With electrons kept at the defect, 39 levels moved by 0.05 eV (root mean square; 4% of that gap), and 81 formation energies by 0.06, but 20 others, in which more than five atoms move over 0.5 Å, by 0.18 (15%). At the same structures, 16 r²SCAN levels differed in VASP by 0.04 eV, and 40 formation energies by 0.07 (root mean squares; 3 and 5% of the gap). From each method's conduction edge, 29 levels lay on average 0.57 eV higher in r²SCAN than in the RPA with G₀W₀'s edge, and 0.40 higher in HSE06 (19 and 14% of G₀W₀'s gap). DD-PBE0's and HISS's differed from the RPA's by 2 and 5% of it (root mean squares), though their gaps are 17% wider. Where the ionised vacancy barely stays at its site, how far it settles depends on the search. ", "lab_check": "We found no measured thermodynamic level or formation energy of this defect in an amorphous film, so those and their trends with composition are unchecked. In crystalline ZnO, each method makes the vacancy deep, with no stable +1 charge, as is observed. Its filled level's depth there was 32% (1.0 eV) less than its absorption peak's energy in HSE06, which misses our bar of 0.8 eV, and 9 to 11% less in DD-PBE0 and HISS. With no bar set, 53 neutral vacancies' filled levels in amorphous InGaZnO₄ were compared with the mean optical depths of states in two sorts of transistor, which were put down to vacancies only by comparison with DFT. On average HSE06's were 17 and 31% too shallow, DD-PBE0's 36 and 13% too deep, and HISS's within 15%. HSE06's gap of amorphous InGaZnO₄ is 21% under measured ones, and DD-PBE0's and HISS's are 8 to 9% over.", "cell": {"atoms": "In36 Ga12 Zn24 O96", "side_Å": 12.93, "film's_density_g/cm³": 6.19}, "site": "cell 4, site 73 (In2GaZn), an O that was chosen at random, apart from its cell's others, but its defect then led to a lower form of the cell, in which it needn't be a typical one", "that_O_in_the_perfect_film": {"its_metals_(and_how_many_O_each_has)": "Ga at 1.99 Å (5 O), Zn at 2.05 Å (4 O), In at 2.11 Å (5 O), In at 2.15 Å (6 O)", "Bader_charge_e": -1.3, "electron's_potential_energy_over_the_mean_at_O_eV": -0.29, "atoms_within_3.5_Å_xyz": "O 0.00 0.00 0.00; Ga -0.98 0.83 1.52; Zn -0.92 -1.82 -0.26; In 2.09 0.28 0.08; In -1.17 0.84 -1.60; O -2.46 0.93 0.30; O -0.45 -0.59 2.68; O 0.06 2.37 1.51; O -2.05 -1.19 -1.73; O 0.36 2.60 -1.75; O 0.32 -3.19 -0.14; O 2.76 -1.66 0.08; O 2.41 0.30 2.19; Ga 0.69 3.20 -0.03; O -0.14 0.24 -3.27; O 2.78 0.29 -1.94; O -2.51 -2.23 0.94"}, "cell's_gap_eV": {"r²SCAN": 1.06, "HSE06": 2.16, "DD-PBE0": 2.95, "HISS": 3.05, "HSE06, relaxed": 2.19}, "calculated_static_permittivity_in_the_correction": 13.9, "charges": [{"charge": "+2", "starting_structures": "30, of which 7 went to another place or bonding", "film's_change": {"furthest_move": "O by 1.37 Å", "move_over_0.5_Å": "3 O and 3 Zn", "bonds_broken": "3 In–O, 1 Ga–O and 2 Zn–O", "bonds_made": "2 In–O, 1 Ga–O and 1 Zn–O"}, "atoms_within_3.5_Å_xyz": "O 0.53 1.69 -0.75; In -1.24 0.77 -1.45; In 2.22 0.60 0.03; Ga -1.07 1.06 1.86; O -0.44 -0.59 2.39; O -2.25 1.10 0.46; Zn -1.38 -2.44 -0.78; O -2.34 -0.97 -1.54; O 0.34 -2.98 -0.33; O 2.78 -1.38 0.05; O 0.03 2.50 1.93; O -0.12 0.45 -3.15; O 2.37 0.40 2.17; Ga 0.47 3.22 0.29", "formation_energy_eV": {"r²SCAN": 2.99, "HSE06": 3.0, "DD-PBE0": 3.69, "HISS": 3.83, "HSE06, relaxed": 3.06}, "of_which_the_images'_correction_in_r²SCAN_eV": 0.35, "a_lower_form_one_hop_away": {"hop": "the vacancy moves", "barrier_in_r²SCAN_eV": 0.65, "formation_energy_eV": {"r²SCAN": 2.45, "HSE06": 2.66, "DD-PBE0": 3.37, "HISS": 3.79, "HSE06, relaxed": 2.69}}}, {"charge": "+1", "starting_structures": "6, of which 1 gave electrons to the conduction band", "trapped_electrons": {"of_the_highest_filled_level": "In with 4 O has 22% (and gains 0.37 e), In with 5 O has 12% (and gains 0.25 e)", "closest_of_those_metals": "In–In at 3.21 Å, against 3.71 in the perfect film"}, "film's_change": {"furthest_move": "In by 1.15 Å", "move_over_0.5_Å": "1 In, 5 O and 2 Zn", "bonds_broken": "4 In–O, 1 Ga–O and 2 Zn–O", "bonds_made": "4 In–O, 1 Ga–O and 1 Zn–O"}, "trapped_electrons'_Kohn–Sham_level_eV": {"r²SCAN": -0.48, "HSE06": -1.02, "DD-PBE0": -1.75, "HISS": -1.6, "HSE06, relaxed": -1.2}, "formation_energy_eV": {"r²SCAN": 3.57, "HSE06": 3.45, "DD-PBE0": 3.81, "HISS": 4.04, "HSE06, relaxed": 3.49}, "of_which_the_images'_correction_in_r²SCAN_eV": 0.11}, {"charge": "0", "starting_structures": "35, of which 8 gave electrons to the conduction band", "trapped_electrons": {"of_the_highest_filled_level": "In with 3 O has 22% (and gains 0.71 e), In with 5 O has 12% (and gains 0.42 e)", "closest_of_those_metals": "In–In at 2.85 Å, against 3.71 in the perfect film"}, "film's_change": {"furthest_move": "In by 1.18 Å", "move_over_0.5_Å": "2 In, 5 O and 3 Zn", "bonds_broken": "4 In–O, 1 Ga–O and 1 Zn–O", "bonds_made": "3 In–O, 1 Ga–O and 1 Zn–O"}, "atoms_within_3.5_Å_xyz": "In 1.53 -0.11 0.02; In -0.88 0.75 -1.24; Ga -1.10 0.96 1.77; O -2.38 0.88 0.43; O -0.46 -0.62 2.48; O 0.14 2.25 1.57; O -2.03 -0.98 -1.76; Zn -1.34 -2.49 -0.78; O 0.38 -3.01 -0.26; O 0.59 2.64 -1.56; O 2.33 0.37 2.07; O 2.81 -1.65 0.07; O -0.29 0.73 -3.30; Ga 0.32 3.40 0.11; O 2.76 0.15 -2.02", "trapped_electrons'_Kohn–Sham_level_eV": {"r²SCAN": -0.72, "HSE06": -1.36, "DD-PBE0": -2.09, "HISS": -1.94, "HSE06, relaxed": -1.4}, "formation_energy_eV": {"r²SCAN": 3.21, "HSE06": 2.77, "DD-PBE0": 2.78, "HISS": 2.94, "HSE06, relaxed": 2.78}}], "level_(+2/0)_from_the_conduction_edge_eV": {"r²SCAN": 0.11, "HSE06": -0.11, "DD-PBE0": -0.45, "HISS": -0.44, "HSE06, relaxed": -0.14}, "that_level_with_the_lower_forms_one_hop_away_eV": {"r²SCAN": 0.38, "HSE06": 0.05, "DD-PBE0": -0.29, "HISS": -0.43, "HSE06, relaxed": 0.04}, "stable_charge_at_the_conduction_edge,_before_any_hop": {"r²SCAN": "+2", "HSE06": "0", "DD-PBE0": "0", "HISS": "0", "HSE06, relaxed": "0"}, "those_methods_agree_on_it": false, "levels_with_every_charge_at_the_chosen_site_eV": {"(+2/+1)": {"r²SCAN": 0.58, "HSE06": 0.45, "DD-PBE0": 0.12, "HISS": 0.21, "HSE06, relaxed": 0.42}, "(+1/0)": {"r²SCAN": -0.37, "HSE06": -0.68, "DD-PBE0": -1.03, "HISS": -1.1, "HSE06, relaxed": -0.71}}, "correlation_energy_U_there,_the_second_electron's_level_less_the_first's_eV": {"r²SCAN": -0.95, "HSE06": -1.13, "DD-PBE0": -1.15, "HISS": -1.31, "HSE06, relaxed": -1.13}, "notes": ["Adding this defect and undoing it lowered the cell by 0.40 eV in r²SCAN, so the search began again from the lower cell, in which the chosen O may have moved, and all values are counted from that.", "At charge +2, the film doesn't go back once the defect is undone, but in r²SCAN stays 0.07 eV over where it began.", "At charge +1, in r²SCAN, the highest filled level lies over the conduction edge or within 0.6 eV of it, so in a larger cell the band may take its electrons.", "At charge 0, the film doesn't go back once the defect is undone, but in r²SCAN stays 0.18 eV over where it began.", "In HSE06 and relaxed HSE06, the other charge is the stable one after that hop."], "note_on_the_runs": "A run of rough relaxations has up to four, with the time of all and the steps of the longest.", "run_times": ["rough r²SCAN relaxations of a search, in our DFT code, 10 runs (167 to 168 atoms): 65 to 769 s each on 8 vCPUs (AMD EPYC).", "relaxations with a learned potential, and not DFT, 6 runs (167 atoms): 6 to 10 s each on one shared H100.", "rough r²SCAN relaxations of a search, in our DFT code, 92 runs (167 to 168 atoms): 88 to 3,827 s each on 4 vCPUs (AMD EPYC, Intel Xeon).", "r²SCAN relaxation and single point, in our DFT code, 8 runs (167 to 168 atoms): 181 to 689 s each on 8 vCPUs (AMD EPYC, Intel Xeon).", "single points in HSE06, DD-PBE0, HISS, with the search for lower states, in our DFT code, 4 runs (167 to 168 atoms): 45 to 173 s each on one H100.", "HSE06 relaxation and single point, in our DFT code, 4 runs (167 to 168 atoms): 29 to 83 s each on one H100.", "the molecule O₂ in each method, in our DFT code (2 atoms): 46 s on one H200.", "r²SCAN force constants by finite differences, in our DFT code (168 atoms): 576 s on 8 vCPUs (Intel Xeon).", "single points in r²SCAN, HSE06, DD-PBE0, HISS, with the search for lower states, in our DFT code (168 atoms): 146 s on one H100.", "single points in HSE06, with the search for lower states, in our DFT code (168 atoms): 48 s on one H100."]}